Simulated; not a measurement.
{"formula": "SrGe2", "space_group": "Pnma", "property": "large polarons", "method": {"name": "r²SCAN, by Fröhlich's model and Feynman's solution of it, from the band masses, the Born charges and the vibrations at Γ", "program": "dft", "known_error": "In our tests on six simple semiconductors and halides, the electrons' coupling lay within 20% of the value that follows from measurements in five (listed by Devreese, arXiv:cond-mat/0004497) and was half of it in CuCl (whose measured phonon we took from memory), and holes, edges of d or f bands and compounds of Pb, Bi or Po weren't tested."}, "notes": ["Masses are in electron masses, at the polar phonons' energy from each band edge, and α is the Fröhlich coupling. The model leaves out short-range forces, which can trap a carrier whatever its α.", "Here k is in the reciprocal vectors of the cell that is given.", "The remaining notes are on the crystal's structure and ground state.", "A real form can lie above another if it is made at high pressure or temperature. DFT can also misrank two forms, as r²SCAN puts rutile above anatase, and hcp Co above bcc."], "caution": "Some of these results are doubtful; see the notes after them.", "structure": {"cell": {"a": 8.783, "b": 6.586, "c": 11.247}, "sites": [["Sr", "4c", 0.0139, 0.25, 0.1964], ["Sr", "4c", 0.3489, 0.25, 0.9063], ["Ge", "4c", 0.199, 0.25, 0.4538], ["Ge", "4c", 0.436, 0.25, 0.5892], ["Ge", "8d", 0.1966, 0.0573, 0.6485]], "relaxed_in": "r²SCAN", "starting_structure": "a calculated one from the Materials Project"}, "values": {"electron_frohlich_coupling": 0.594, "electron_polaron_binding_meV": 9.9, "electron_polaron_mass_m_e": 0.42, "hole_frohlich_coupling": 0.435, "hole_polaron_binding_meV": 7.3, "hole_polaron_mass_m_e": 0.31, "mean_longitudinal_polar_phonon_meV": 17}, "ground_state": {"method": "r²SCAN", "program": "dft", "energy_above_hull_meV_per_atom": 16, "magnetic_order": "none"}, "notes_on_the_results": {"notes": ["ε∞ is 13.23 and ε₀ is 20.6, and 1/ε∞ − 1/ε₀, as a mean over directions, is 0.0271. The longitudinal polar modes that screen most lie between 13 and 17 meV.", "Electrons, at the zone-boundary point k = (0, 0.5, 0.5): the conductivity mass is 0.36, and α uses ⟨√m⟩² = 0.57, over 2 bands. Summed over the polar modes, α is 0.59, and with a mean phonon of 17 meV the length √(ħ/2mω) is 20.1 Å. The polaron is bound by 9.9 meV, and its mass is 0.42. With the band's anisotropy, the coupling adds to the polaron's mass, to first order, as α = 0.76 would in a round band. By direction and band, the masses run from about 0.13 to 2.0 or more, so one mass stands for them only roughly. Another valley at a point near k = (0, 0.05, 0), 0.08 eV further from the gap, is left out.", "Holes, at a point near k = (0, 0.33, 0): the conductivity mass is 0.28, and α uses ⟨√m⟩² = 0.32. Summed over the polar modes, α is 0.43, and with a mean phonon of 17 meV the length √(ħ/2mω) is 26.8 Å. The polaron is bound by 7.3 meV, and its mass is 0.31. With the band's anisotropy, the coupling adds to the polaron's mass, to first order, as α = 0.52 would in a round band. By direction and band, the masses run from about 0.14 to 0.56 or more, so one mass stands for them only roughly.", "Each band within 0.12 eV of an edge is calculated out to 0.4 Å⁻¹ from it, and interpolated smoothly between the calculated directions. The conductivity mass is from the carriers' mean squared speed in those bands, by Boltzmann's weights. Their kT is set to two fifths of the phonons' energy, so that a parabolic band's current would be carried at that energy.", "For the coupling and the range of masses, a band is taken as a parabola in each direction, which understates α and the polaron's mass where it flattens further out. Where it doesn't reach the phonons' energy, the parabola is fitted where it comes nearest to that, and is rough. In the coupling, a split-off band counts by its Boltzmann factor at 300 K, or is left out if it's over 0.04 eV away and flat in some direction. A polaron's mass is the conductivity mass times the factor that Feynman's whole solution gives for the ellipsoid that best fits its band.", "With so narrow a calculated gap, ε∞ and a light band's mass can be far off, and the polarons' values with them.", "The remaining notes are on the crystal's structure and ground state.", "The crystal lies 16 meV per atom above another structure of this formula, a measured one (COD 7221212) in space group P-3m1.", "At its size, the gap in r²SCAN is typically 20 to 40% too narrow, by our tests, and can be under half the real one."]}, "run_times": {"this_property": ["r²SCAN DFPT Γ-point phonons, permittivity and Born charges with their ground state (24 atoms, 54 k-points, 128-point k-mesh for the density and further k-points of its own for the field's response): 22 s on one H100 GPU.", "r²SCAN single point with band energies, 5 runs (24 atoms, 54 k-points): from 6 s (bands at 1 k-point) to 45 s (bands at 99 k-points) on 16 vCPUs, summing to 1.8 min.", "r²SCAN single point with band energies (24 atoms, 54 k-points, bands at 169 k-points): 40 s on 16 vCPUs (Intel Xeon).", "Together these used 39 vCPU-minutes and 22 s of an H100."]}}